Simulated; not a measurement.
{"formula": "Ag2CuAsO4", "space_group": "P1", "property": "point defect", "of": {"defect": "O vacancy", "site": ["O", "1a", 0.753, 0.3794, 0.7667]}, "method": {"name": "DD-RSH-CAM supercell at one k-point, with the atoms held where r²SCAN left them after a search in PBEsol, and corrected for its size", "program": "VASP 6.6.1, with our DFT code for the band gap and the permittivities, and pydefect 0.10.1 for the correction", "known_error": "Seven anion vacancies' levels were 0.2 eV from measured ones on average."}, "notes": ["Charges from +2 to 0 were calculated, in a supercell of 64 atoms whose images lie 10.1 Å apart. There, at one mean-value k-point, away from Γ, VASP relaxed six defect structures with PBEsol, and then, with r²SCAN, the best at each charge that the defect held. A relaxation stops, often at its first step in the second functional, once it is predicted to gain under 4 meV more in the first or 8 meV in the second, and that gain is counted. One that runs out of steps may have up to 50 meV left. The size correction (after Kumagai and Oba) uses a static permittivity of 10.7 to 12.7 by axis. Of three sites it is on the one that is lowest at a charge of +2, by 0.05 and 0.19 eV in PBEsol. Its other charges were started only there, and on another site its levels may differ. Of the four sites that O has, only three were calculated.", "The remaining notes are on the crystal's structure and ground state.", "r²SCAN binds monovalent Cu in oxides too weakly against divalent Cu and the metal, by about 0.1 eV for each Cu atom in our test against measurement. So it makes Cu₂O unstable against CuO and Cu, though the real one is stable.", "r²SCAN puts Cu's and Ag's filled d levels too high, so such a compound's gap is typically 0.8 to 1.5 eV too narrow, and can close."], "caution": "Some of these results are doubtful; see the notes after them.", "values": {"host_band_gap_eV": 1.64, "stable_charges": [0], "further_charges_may_be_stable": true, "transition_levels": []}, "structure": {"cell": {"a": 4.998, "b": 5.058, "c": 5.294, "alpha": 63.7, "beta": 64.95, "gamma": 85.22}, "sites": [["Ag", "1a", 0, 0, 0], ["Ag", "1a", 0.1661, 0.7502, 0.5344], ["Cu", "1a", 0.3814, 0.6061, 0.9755], ["As", "1a", 0.7407, 0.3126, 0.4837], ["O", "1a", 0.0924, 0.2628, 0.2618], ["O", "1a", 0.5272, 0.9908, 0.6308], ["O", "1a", 0.6147, 0.5976, 0.2576], ["O", "1a", 0.753, 0.3794, 0.7667]], "relaxed_in": "r²SCAN", "starting_structure": "a calculated one from the Alexandria database"}, "ground_state": {"method": "r²SCAN", "program": "our DFT code", "energy_above_hull_meV_per_atom": 71, "magnetic_order": "none"}, "notes_on_the_results": {"notes": ["VASP then ran DD-RSH-CAM on one of the defect's structures and on the perfect cell, with the atoms held. Those are the states that were stable in r²SCAN or might become so, and the hybrid hasn't tested any other charge. The valence-band top is the perfect cell's highest level, moved by r²SCAN's step from its k-point to the true top, and the gap of 1.6 eV is DD-RSH-CAM's by our DFT code. DD-RSH-CAM's share of exact exchange falls from 100% at short range to 16% at long range, which is the inverse of the crystal's electronic permittivity, and is half way between at 0.4 Å. In our tests DD-RSH-CAM gives Cu₂O its measured gap, but makes those of CuCl, CuBr and CuI 0.5 to 0.8 eV too wide.", "The defect is neutral at every Fermi level, with no level found in the gap. No positive state was found to be stable in the gap. No negative state was found to be stable in the gap.", "Counting from the valence-band top, the study from r²SCAN's energies, in HSE06's gap of 1.1 eV, has no level in the gap.", "At a charge of 0, its nearest As (at first 1.70 Å away) moves about 0.2 Å inwards.", "At a charge of 0, DD-RSH-CAM leaves a force of 1.7 eV/Å, net of any in the perfect cell, on an atom, so that state might gain up to some tenths of an eV by relaxing.", "No run was made at a negative charge, since the search stops where PBEsol shows no level of the defect's own for more electrons, so such a state isn't ruled out.", "The study in r²SCAN has these doubts, which the hybrid hasn't tested. At a charge of +2, the As that has lost its O may regain a fourth bond by sharing an anion from nearby. Two thirds of such vacancies relaxed to that form in our runs, but no starting structure had it, and this one may have missed it. Of eight that missed it and were repeated in a larger supercell, two reached it there, in zircon-type YVO₄ and ScVO₄, and their energies fell by 1.7 and 1.0 eV. So here the energy at +2 may be too high, and a level too low or missing."]}, "run_times": {"this_property": ["Our DFT code, r²SCAN DFPT permittivity and Born charges with their ground state (8 atoms, 216 k-points, further k-points of its own for the field's response): 5.1 min on 4 vCPUs (Intel Xeon 6975P-C).", "Our DFT code, RPA@r²SCAN dielectric matrix at one q-point with its ground state (8 atoms, 8 k-points, 968 empty bands, 150 eV screening cutoff): 22 s on 16 vCPUs (AMD EPYC).", "Our DFT code, DD-RSH-CAM single point (8 atoms, 150 k-points): 1.9 min on 16 vCPUs (AMD EPYC).", "Our DFT code, DD-RSH-CAM's screened stand-in single point with band energies (8 atoms, 150 k-points, bands at 2 k-points): 3.5 min on 16 vCPUs (AMD EPYC).", "Our DFT code, r²SCAN single point (8 atoms, 100 k-points): 7 s on 4 vCPUs (Intel Xeon 6975P-C).", "Our DFT code, HSE06 single point with band energies (8 atoms, 150 k-points, bands at 2 k-points): 2.1 min on 16 vCPUs (AMD EPYC).", "Our DFT code, r²SCAN single point with band energies (8 atoms, 180 k-points, bands at 4 k-points): 24 s on 4 vCPUs (Intel Xeon 6975P-C).", "Our DFT code, r²SCAN DFPT Γ-point phonons, permittivity and Born charges with their ground state (8 atoms, 216 k-points, further k-points of its own for the field's response): 1.9 min on 16 vCPUs (AMD EPYC).", "pydefect, finite-size charge corrections, 5 runs: 2 to 3 s each on 4 vCPUs, summing to 11 s.", "Its runs, timed or not, include those on the perfect crystal, and the semilocal search for the defect's structures."]}}